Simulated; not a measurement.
{"formula": "CaWO4", "space_group": "I4_1/a", "property": "point defect", "of": {"defect": "W on Ca's site"}, "method": {"name": "HSE06 supercell at one k-point, with the atoms held where r²SCAN left them after a search in PBEsol, and corrected for its size", "program": "VASP 6.6.1, with our DFT code for the band gap and the permittivities, and pydefect 0.10.1 for the correction", "known_error": "This sort of defect wasn't checked systematically, but donors' levels deeper than 0.1 eV were 0.3 eV from measured ones on average, and anion vacancies' 0.5 eV."}, "notes": ["Charges from +4 to −4 were calculated, in a supercell of 60 atoms whose images lie 10.0 Å apart. There, at one mean-value k-point, away from Γ, VASP relaxed 40 defect structures with PBEsol, and then, with r²SCAN, the best at each charge that the defect held. A relaxation stops, often at its first step in the second functional, once it is predicted to gain under 4 meV more in the first or 8 meV in the second, and that gain is counted. One that runs out of steps may have up to 50 meV left. The size correction (after Kumagai and Oba) uses a static permittivity of 9.3 to 10.9 by axis.", "Where W has a partly filled d or f shell, its levels are less sure, since its structures and spins are r²SCAN's, and a hybrid too can misplace such a shell.", "Each charge's spin was chosen in PBEsol, at a k-point that splits degenerate levels, so a higher one may be the true one. Places off the site weren't searched at a charge of +4, and so small an ion may lie lower at one. Only the nearest neighbours are listed, so longer bonds may be left out.", "In such a compound of W, HSE06's gap may be too wide as well as too narrow, and the levels' depths err with it.", "The remaining notes are on the crystal's structure and ground state.", "In a wide-gap oxide of Ti, V, Nb, Ta, Mo or W, the gap in r²SCAN is typically 0 to 15% below the measured edge of absorption, by our tests."], "caution": "Some of these results are doubtful; see the notes after them.", "structure": {"origin_choice": 2, "cell": {"a": 5.243, "c": 11.341}, "sites": [["Ca", "4a", 0, 0.25, 0.125], ["W", "4b", 0, 0.25, 0.625], ["O", "16f", 0.1535, 0.0087, 0.711]], "relaxed_in": "r²SCAN", "starting_structure": "a calculated one from the Materials Project"}, "values": {"host_band_gap_eV": 5.68, "stable_charges": null, "transition_levels": [{"charges": "+4/+3", "above_valence_band_eV": 1.41, "below_conduction_band_eV": 4.27}, {"charges": "+3/+2", "above_valence_band_eV": 2.81, "below_conduction_band_eV": 2.88}, {"charges": "+2/+1", "above_valence_band_eV": 4.1, "below_conduction_band_eV": 1.59}, {"charges": "+1/-1", "above_valence_band_eV": null, "below_conduction_band_eV": null}, {"charges": "-1/-3", "above_valence_band_eV": null, "below_conduction_band_eV": null}]}, "ground_state": {"method": "r²SCAN", "program": "our DFT code", "energy_above_hull_meV_per_atom": 0, "magnetic_order": "none"}, "notes_on_the_results": {"notes": ["VASP then ran HSE06 on nine of the defect's structures and on the perfect cell, with the atoms held. Those are the states that were stable in r²SCAN or might become so, and the hybrid hasn't tested any other charge. The valence-band top is the perfect cell's highest level, moved by r²SCAN's step from its k-point to the true top, and the gap of 5.7 eV is HSE06's by our DFT code. These values leave out spin–orbit coupling, which narrows the ground state's gap by 0.04 eV.", "The study in r²SCAN has these doubts. The closed shell at a charge of 0 came out unstable beside a stable open one, from whose structure it wasn't started. So a lower form or spin of it may have been missed, and its energy and levels aren't settled. The closed shell at a charge of −2 came out unstable beside a stable open one, from whose structure it wasn't started. So a lower form or spin of it may have been missed, and its energy and levels aren't settled. The hybrid ran only on its structures, so a level beside a charge of 0 and −2 isn't settled here either.", "As the Fermi level rises through the gap, the defect's charge seems to go from +4 to +3, then +2, then +1, then −1, then −3. (+4/+3) lies 1.41 eV above the valence-band top and 4.27 eV below the conduction-band bottom. (+3/+2) lies 2.81 eV above the valence-band top and 2.88 eV below the conduction-band bottom. (+2/+1) lies 4.10 eV above the valence-band top and 1.59 eV below the conduction-band bottom. (+1/−1) isn't settled, and came out 4.19 eV above the valence-band top and 1.49 eV below the conduction-band bottom. It takes more than one electron at once (negative U), and there the charge 0 lies 0.15 eV higher. (−1/−3) isn't settled, and came out 4.95 eV above the valence-band top and 0.74 eV below the conduction-band bottom. It takes more than one electron at once (negative U), and there the charge −2 lies 0.21 eV higher.", "Counting from the valence-band top, the study from r²SCAN's energies, in the same gap, has (+4/+3) at 1.62 eV; (+3/+2) at 2.79 eV; (+2/+1) at 4.06 eV; (+1/−1) at 4.21 eV; (−1/−3) at 4.91 eV. Not all of that study's levels are settled.", "At a charge of +4, it has 8 O at 1.97 to 2.19 Å, where Ca had 8 O at 2.44 to 2.47 Å. At a charge of +3, with one unpaired electron and 89% of the atoms' spin on one W, it has 8 O at 2.12 Å, where Ca had 8 O at 2.44 to 2.47 Å. At a charge of +2, with two unpaired electrons and 87% of the atoms' spin on one W, it has 8 O at 2.16 to 2.21 Å, where Ca had 8 O at 2.44 to 2.47 Å. At a charge of +1, with one unpaired electron and 76% of the atoms' spin on one W, it has 8 O at 2.19 to 2.27 Å, where Ca had 8 O at 2.44 to 2.47 Å. At a charge of −1, with one unpaired electron and 79% of the atoms' spin on one W, it has 4 O at 1.92 to 2.16 Å, where Ca had 8 O at 2.44 to 2.47 Å, and lies 1.3 Å off the site.", "The remaining notes are on the crystal's structure and ground state.", "The crystal's relaxation began in space group C2/c with 12 atoms in the primitive cell, and ended within 0.03 Å of the higher symmetry of space group I4_1/a.", "An estimate puts this formula's other structure higher. It rests on a stored DFT result in our DFT code's r²SCAN+rVV10, shifted by a fit to the scale of our DFT code's r²SCAN. Only the shift depends on a structure that a learned potential relaxed."]}, "run_times": {"this_property": ["Our DFT code, r²SCAN single point, 2 runs (12 atoms): 8 s (60 k-points) and 14 s (245 k-points) on 4 vCPUs (AMD EPYC).", "Our DFT code, HSE06 single point with band energies (12 atoms, 32 k-points, bands at 2 k-points): 32 s on 16 vCPUs (AMD EPYC).", "Our DFT code, r²SCAN single point with band energies (12 atoms, 128 k-points, bands at 4 k-points): 10 s on 4 vCPUs (AMD EPYC).", "Our DFT code, r²SCAN DFPT Γ-point phonons, permittivity and Born charges with their ground state (12 atoms, 60 k-points, 60-point k-mesh for the density and further k-points of its own for the field's response): 18 s on 16 vCPUs (AMD EPYC).", "pydefect, finite-size charge corrections, 49 runs: 1 to 3 s each on 4 vCPUs (AMD EPYC), summing to 1.8 min.", "Its runs, timed or not, include those on the perfect crystal, and the semilocal search for the defect's structures."]}}